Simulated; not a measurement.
{"series": "Ions by the loss of tBu from SnHₙ(tBu), in the gas", "what_changes": "the number of H ligands, n", "about": "These values are gathered from the members' own records, and the series may have further members that aren't given here. A pair of members is compared in the methods that have both. The methods disagree on it if two put it in opposite orders, each by more than any stated margin, and it's otherwise too close to tell if one is within that margin. Signs are counted likewise. A percentage is null where the mean size is within the margin. Agreement between methods doesn't show that they're right.", "quantities": [{"quantity": "the threshold at 0 K of dissociative attachment, with the electron on what is lost, in eV", "methods_and_checks": ["A threshold is the least energy that an electron has to bring for the parts at rest, with no barrier or resonance calculated, and a negative one means that the step gives out energy. Single points in PySCF, in a triple-zeta basis with diffuse functions (quadruple zeta for CCSD(T)), on ωB97X-D3(BJ) structures, with a shared spin–orbit shift and, unless the value is vertical, zero-point energy. A member may never have been made. Each ion has the lowest form that any start reached. Other isomers weren't searched for, and may lie lower. Thresholds of attachment aren't checked against measurements."], "members": [{"member": "e⁻ + Sn(tBu) → Sn + tBu⁻", "note": "One determinant may give only part of the spin–orbit lowering of the free Sn, so thresholds that produce it may be too high.", "ωB97M-V": 1.89, "PBE0-D3(BJ)": 1.92, "r²SCAN-D4": 1.8, "B2GP-PLYP-D3(BJ)": 1.97, "CCSD(T)": 1.85}, {"member": "e⁻ + SnH2(tBu) → SnH2 + tBu⁻", "ωB97M-V": 1.46, "PBE0-D3(BJ)": 1.54, "r²SCAN-D4": 1.48, "B2GP-PLYP-D3(BJ)": 1.5, "CCSD(T)": 1.41}, {"member": "e⁻ + SnH3(tBu) → SnH3 + tBu⁻", "ωB97M-V": 2.62, "PBE0-D3(BJ)": 2.58, "r²SCAN-D4": 2.39, "B2GP-PLYP-D3(BJ)": 2.68, "CCSD(T)": 2.61}], "agreement": {"margin": 0.05, "all methods": {"on_each_member's_sign": {"agree": 3, "disagree": 0}, "on_each_pair's_order": {"agree": 3, "disagree": 0}}, "PBE0-D3(BJ) against ωB97M-V": {"on_each_member's_sign": {"agree": 3, "disagree": 0}, "on_each_pair's_order": {"agree": 3, "disagree": 0}, "mean_difference": 0.0233, "mean_absolute_difference_as_percent_of_the_mean_size": 2.5, "mean_absolute_difference_in_changes_between_members_as_percent_of_their_mean_size": 10.3}, "r²SCAN-D4 against ωB97M-V": {"on_each_member's_sign": {"agree": 3, "disagree": 0}, "on_each_pair's_order": {"agree": 3, "disagree": 0}, "mean_difference": -0.1, "mean_absolute_difference_as_percent_of_the_mean_size": 5.7, "mean_absolute_difference_in_changes_between_members_as_percent_of_their_mean_size": 21.6}, "B2GP-PLYP-D3(BJ) against ωB97M-V": {"on_each_member's_sign": {"agree": 3, "disagree": 0}, "on_each_pair's_order": {"agree": 3, "disagree": 0}, "mean_difference": 0.06, "mean_absolute_difference_as_percent_of_the_mean_size": 3.0, "mean_absolute_difference_in_changes_between_members_as_percent_of_their_mean_size": 3.4}, "CCSD(T) against ωB97M-V": {"on_each_member's_sign": {"agree": 3, "disagree": 0}, "on_each_pair's_order": {"agree": 3, "disagree": 0}, "mean_difference": -0.0333, "mean_absolute_difference_as_percent_of_the_mean_size": 1.7, "mean_absolute_difference_in_changes_between_members_as_percent_of_their_mean_size": 3.4}}}, {"quantity": "the threshold at 0 K of dissociative ionisation, in eV", "methods_and_checks": ["A threshold is the least energy that an electron has to bring for the parts at rest, with no barrier or resonance calculated, and a negative one means that the step gives out energy. Single points in PySCF, in a triple-zeta basis with diffuse functions (quadruple zeta for CCSD(T)), on ωB97X-D3(BJ) structures, with a shared spin–orbit shift and, unless the value is vertical, zero-point energy. A member may never have been made. Each ion has the lowest form that any start reached. Other isomers weren't searched for, and may lie lower. The check that follows covers only the members that are marked as within it. On 16 measured thresholds of dissociative ionisation (of halomethanes, three hydrides and three carbonyls), ωB97M-V is off by a mean of 0.25 eV (2.1%), which passes the limit of 3% that was set beforehand, as do its trends."], "members": [{"member": "e⁻ + Sn(tBu) → Sn⁺ + tBu + 2 e⁻", "ωB97M-V": 8.79, "PBE0-D3(BJ)": 8.83, "r²SCAN-D4": 8.82, "B2GP-PLYP-D3(BJ)": 8.89, "CCSD(T)": 8.97}, {"member": "e⁻ + SnH2(tBu) → SnH2⁺ (as loosely held pieces) + tBu + 2 e⁻", "note": "SnH2⁺ has 2 stretched or broken Sn–H bonds (2.47 Å) and 1 new H–H contact at a bonding distance (0.76 Å). Without the long bonds, its pieces are Sn (Hirshfeld charge +0.86) and H2 (Hirshfeld charge +0.14). So this value isn't comparable with an intact ion's.", "ωB97M-V": 9.04, "PBE0-D3(BJ)": 9.04, "r²SCAN-D4": 9.06, "B2GP-PLYP-D3(BJ)": 8.98, "CCSD(T)": 9.15}, {"member": "e⁻ + SnH3(tBu) → SnH3⁺ + tBu + 2 e⁻", "ωB97M-V": 10.05, "PBE0-D3(BJ)": 9.97, "r²SCAN-D4": 9.91, "B2GP-PLYP-D3(BJ)": 10.1, "CCSD(T)": 10.22}], "agreement": {"margin": 0.05, "all methods": {"on_each_member's_sign": {"agree": 3, "disagree": 0}, "on_each_pair's_order": {"agree": 3, "disagree": 0}}, "PBE0-D3(BJ) against ωB97M-V": {"on_each_member's_sign": {"agree": 3, "disagree": 0}, "on_each_pair's_order": {"agree": 3, "disagree": 0}, "mean_difference": -0.0133, "mean_absolute_difference_as_percent_of_the_mean_size": 0.4, "mean_absolute_difference_in_changes_between_members_as_percent_of_their_mean_size": 9.5}, "r²SCAN-D4 against ωB97M-V": {"on_each_member's_sign": {"agree": 3, "disagree": 0}, "on_each_pair's_order": {"agree": 3, "disagree": 0}, "mean_difference": -0.03, "mean_absolute_difference_as_percent_of_the_mean_size": 0.7, "mean_absolute_difference_in_changes_between_members_as_percent_of_their_mean_size": 13.5}, "B2GP-PLYP-D3(BJ) against ωB97M-V": {"on_each_member's_sign": {"agree": 3, "disagree": 0}, "on_each_pair's_order": {"agree": 3, "disagree": 0}, "mean_difference": 0.03, "mean_absolute_difference_as_percent_of_the_mean_size": 0.8, "mean_absolute_difference_in_changes_between_members_as_percent_of_their_mean_size": 12.7}, "CCSD(T) against ωB97M-V": {"on_each_member's_sign": {"agree": 3, "disagree": 0}, "on_each_pair's_order": {"agree": 3, "disagree": 0}, "mean_difference": 0.153, "mean_absolute_difference_as_percent_of_the_mean_size": 1.6, "mean_absolute_difference_in_changes_between_members_as_percent_of_their_mean_size": 5.6}}}, {"quantity": "the threshold at 0 K of dissociative attachment, with the electron on what remains, in eV", "methods_and_checks": ["A threshold is the least energy that an electron has to bring for the parts at rest, with no barrier or resonance calculated, and a negative one means that the step gives out energy. Single points in PySCF, in a triple-zeta basis with diffuse functions (quadruple zeta for CCSD(T)), on ωB97X-D3(BJ) structures, with a shared spin–orbit shift and, unless the value is vertical, zero-point energy. A member may never have been made. Each ion has the lowest form that any start reached. Other isomers weren't searched for, and may lie lower. Thresholds of attachment aren't checked against measurements."], "members": [{"member": "e⁻ + Sn(tBu) → Sn⁻ + tBu", "ωB97M-V": 0.64, "PBE0-D3(BJ)": 0.43, "r²SCAN-D4": 0.21, "B2GP-PLYP-D3(BJ)": 0.7, "CCSD(T)": 0.6}, {"member": "e⁻ + SnH2(tBu) → SnH2⁻ + tBu", "ωB97M-V": 0.18, "PBE0-D3(BJ)": 0.06, "r²SCAN-D4": -0.1, "B2GP-PLYP-D3(BJ)": 0.25, "CCSD(T)": 0.23}, {"member": "e⁻ + SnH3(tBu) → SnH3⁻ + tBu", "ωB97M-V": 0.63, "PBE0-D3(BJ)": 0.51, "r²SCAN-D4": 0.32, "B2GP-PLYP-D3(BJ)": 0.72, "CCSD(T)": 0.71}], "agreement": {"margin": 0.05, "all methods": {"on_each_member's_sign": {"agree": 2, "disagree": 1}, "on_each_pair's_order": {"agree": 2, "disagree": 0, "too_close_to_tell": 1}}, "PBE0-D3(BJ) against ωB97M-V": {"on_each_member's_sign": {"agree": 3, "disagree": 0}, "on_each_pair's_order": {"agree": 2, "disagree": 0, "too_close_to_tell": 1}, "mean_difference": -0.15, "mean_absolute_difference_as_percent_of_the_mean_size": 31.0, "mean_absolute_difference_in_changes_between_members_as_percent_of_their_mean_size": 19.6}, "r²SCAN-D4 against ωB97M-V": {"on_each_member's_sign": {"agree": 2, "disagree": 1}, "on_each_pair's_order": {"agree": 2, "disagree": 0, "too_close_to_tell": 1}, "mean_difference": -0.34, "mean_absolute_difference_as_percent_of_the_mean_size": 70.3, "mean_absolute_difference_in_changes_between_members_as_percent_of_their_mean_size": 32.6}, "B2GP-PLYP-D3(BJ) against ωB97M-V": {"on_each_member's_sign": {"agree": 3, "disagree": 0}, "on_each_pair's_order": {"agree": 2, "disagree": 0, "too_close_to_tell": 1}, "mean_difference": 0.0733, "mean_absolute_difference_as_percent_of_the_mean_size": 15.2, "mean_absolute_difference_in_changes_between_members_as_percent_of_their_mean_size": 6.5}, "CCSD(T) against ωB97M-V": {"on_each_member's_sign": {"agree": 3, "disagree": 0}, "on_each_pair's_order": {"agree": 2, "disagree": 0, "too_close_to_tell": 1}, "mean_difference": 0.03, "mean_absolute_difference_as_percent_of_the_mean_size": 11.7, "mean_absolute_difference_in_changes_between_members_as_percent_of_their_mean_size": 26.1}}}]}